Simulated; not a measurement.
{"formula": "C15H10ClNO", "space_group": "P-1", "property": "relaxed structure and formation energy", "method": {"name": "r²SCAN+rVV10", "program": "dft", "known_error": "On molecular and organic crystals with hydrogen in our tests, none with a Hubbard U, it put 14 formation energies 0.1 eV per atom below their measured enthalpies, and made volumes 5% too small, on average. Its competing phases and elements may have used any of our builds. Put on one zero, their energies agreed within 0.13 meV per atom in nine of ten, but about one magnetic run in fifty ended in another state."}, "notes": ["A learned potential took the relaxation's first steps, and DFT finished it. No distortion of lower symmetry was looked for, except any that an order of spins or orbitals brings, so the crystal may be unstable against one.", "The hull is built from a list of measured and predicted phases of these elements, in the same method. Most of those were relaxed by a learned potential and then loosely by DFT, which in a few left the potential's cell as it was.", "The formation energy leaves out zero-point energy, which matters with so much hydrogen.", "The cohesive energy is relative to free atoms, and not to free molecules.", "An organic compound can lie far above the hull and still keep, since its bonds change only over high barriers.", "The groups are judged by their atoms' distances, and leave out bonds to metals.", "A label such as C1 counts that element's sites, in the structure's order.", "The formation energy is relative to graphite, H₂ molecules, O₂ molecules, N₂ molecules and Cl₂ molecules.", "Our list of phases has no other structure of this formula, so none was compared.", "In a crystal of molecules, the gap in r²SCAN+rVV10 was typically 35 to 45% narrower than by G₀W₀ in our tests."], "values": {"formation_energy_eV_per_atom": -0.014, "energy_above_hull_meV_per_atom": 298, "cohesive_energy_eV_per_atom": 5.3, "band_gap_eV": 3.29, "gap_is_direct": true, "least_direct_gap_eV": 3.29, "density_g_per_cm3": 1.52, "volume_Å3_per_atom": 9.96, "magnetic_order": "none", "covalent_groups_of_non_metals_per_formula_unit": {"C15H10ClNO": 1}, "dimensions_of_bonding": 0, "is_polar": false, "nearest_neighbours_Å": {"C–H": 1.08, "C–N": 1.32, "C–O": 1.35, "C–C": 1.36, "C–Cl": 1.74}, "neighbours": {"C1, C3, C4, C5, C6, C8, C10, C11, C14 and C15": "1 H at 1.08 to 1.09 Å and 2 C at 1.36 to 1.42 Å (C–C–C 104 to 121°)", "C2": "2 C at 1.39 Å (122° apart) and 1 Cl at 1.74 Å", "C7 and C12": "3 C at 1.40 to 1.46 Å", "C9": "1 O at 1.35 Å and 2 C at 1.36 and 1.45 Å", "C13": "1 N at 1.32 Å and 2 C at 1.42 and 1.46 Å", "H1, H2, H3, H4, H5, H6, H7, H8, H9 and H10": "1 C at 1.08 to 1.09 Å", "O": "1 C at 1.35 Å and 1 N at 1.39 Å (C–O–N 109°)", "N": "1 C at 1.32 Å and 1 O at 1.39 Å (C–N–O 106°)", "Cl": "1 C at 1.74 Å"}, "lowest_mixture_of_other_formulas": [{"formula": "C", "share_of_atoms": 0.5}, {"formula": "NH4Cl", "space_group": "P-43m", "share_of_atoms": 0.214, "formation_energy_eV_per_atom": -0.706, "structure_is_from": "the Materials Project"}, {"formula": "CH4", "space_group": "I-43m", "share_of_atoms": 0.179, "formation_energy_eV_per_atom": -0.258, "structure_is_from": "the Materials Project"}, {"formula": "H2O", "space_group": "R-3", "share_of_atoms": 0.107, "formation_energy_eV_per_atom": -1.067, "structure_is_from": "the Materials Project"}], "energy_above_that_mixture_meV_per_atom": 298}, "structure": {"cell": {"a": 5.669, "b": 7.025, "c": 14.404, "alpha": 79.02, "beta": 82.17, "gamma": 89.86}, "sites": [["C", "2i", 0.0145, 0.0031, 0.3107], ["C", "2i", 0.0342, 0.9005, 0.8539], ["C", "2i", 0.1031, 0.0973, 0.2191], ["C", "2i", 0.1775, 0.6009, 0.2027], ["C", "2i", 0.1841, 0.5164, 0.2978], ["C", "2i", 0.1995, 0.2595, 0.4957], ["C", "2i", 0.2108, 0.0877, 0.6706], ["C", "2i", 0.2577, 0.9908, 0.8373], ["C", "2i", 0.3034, 0.1834, 0.5742], ["C", "2i", 0.3452, 0.0844, 0.7454], ["C", "2i", 0.3726, 0.5902, 0.1341], ["C", "2i", 0.3882, 0.4221, 0.3252], ["C", "2i", 0.3946, 0.3291, 0.4247], ["C", "2i", 0.4156, 0.5869, 0.7439], ["C", "2i", 0.4244, 0.5044, 0.8389], ["H", "2i", 0.0122, 0.2663, 0.4888], ["H", "2i", 0.0189, 0.6746, 0.1824], ["H", "2i", 0.0306, 0.5231, 0.351], ["H", "2i", 0.1199, 0.0021, 0.3682], ["H", "2i", 0.2755, 0.1708, 0.2045], ["H", "2i", 0.2589, 0.6624, 0.7229], ["H", "2i", 0.2729, 0.5165, 0.892], ["H", "2i", 0.3614, 0.9885, 0.8953], ["H", "2i", 0.3654, 0.6538, 0.0598], ["H", "2i", 0.5181, 0.1572, 0.7318], ["O", "2i", 0.4573, 0.7942, 0.4472], ["N", "2i", 0.4, 0.7022, 0.5422], ["Cl", "2i", 0.0774, 0.2209, 0.032]], "relaxed_in": "r²SCAN+rVV10", "before_relaxation": {"source": "a measured one from the Crystallography Open Database", "space_group": "P-1", "cell": {"a": 5.719, "b": 7.256, "c": 14.597, "alpha": 77.86, "beta": 82.25, "gamma": 89.75}, "sites": [["C", "2i", 0.0101, 0.0037, 0.3116], ["C", "2i", 0.033, 0.9025, 0.8517], ["C", "2i", 0.0988, 0.0975, 0.221], ["C", "2i", 0.1845, 0.602, 0.2038], ["C", "2i", 0.1901, 0.5174, 0.2976], ["C", "2i", 0.2029, 0.2599, 0.496], ["C", "2i", 0.2103, 0.0881, 0.6702], ["C", "2i", 0.2523, 0.9934, 0.8361], ["C", "2i", 0.3028, 0.1842, 0.5734], ["C", "2i", 0.3396, 0.0867, 0.745], ["C", "2i", 0.3757, 0.5906, 0.1358], ["C", "2i", 0.3898, 0.422, 0.3254], ["C", "2i", 0.3956, 0.3288, 0.425], ["C", "2i", 0.4183, 0.5882, 0.7433], ["C", "2i", 0.4261, 0.5053, 0.8373], ["H", "2i", 0.0395, 0.266, 0.4901], ["H", "2i", 0.0489, 0.6686, 0.1857], ["H", "2i", 0.0573, 0.5242, 0.3434], ["H", "2i", 0.1001, 0.0018, 0.362], ["H", "2i", 0.2482, 0.161, 0.2089], ["H", "2i", 0.2812, 0.6526, 0.7253], ["H", "2i", 0.2951, 0.5141, 0.8836], ["H", "2i", 0.3408, 0.9917, 0.8868], ["H", "2i", 0.3706, 0.648, 0.0713], ["H", "2i", 0.4889, 0.1503, 0.7334], ["O", "2i", 0.458, 0.7953, 0.4468], ["N", "2i", 0.401, 0.7027, 0.5423], ["Cl", "2i", 0.0775, 0.2179, 0.0347]]}}, "measured": ["Measured at 173 K: a = 5.719 Å, b = 7.256 Å, c = 14.597 Å, α = 77.86°, β = 82.25° and γ = 89.75° (Harigae et al., The Journal of organic chemistry, 2014; COD 4029162). The relaxed volume is 4.9% smaller. In the measured cell, the relaxed fractional coordinates put every atom but H within 0.05 Å of its measured place, and every H within 0.19 Å. A measured place of H is often rough, above all where it was found with X-rays, which hardly see H and put it too near the atom that it is bonded to."], "notes_on_the_results": {"notes": ["The strongest bonds, judged by their lengths, form separate C₁₅H₁₀ONCl groups, and the shortest contact between those is H–N at 2.44 Å. Between atoms other than H it is C–O at 3.37 Å.", "No moments survive from a start with parallel spins.", "The band gap is direct, at the zone-boundary point k = (0.5, −0.5, 0). The conduction bands are as low at a point near k = (−0.39, 0.39, 0.03), to within 0.01 eV. Here k is in the reciprocal axes of the conventional cell."]}, "run_times": {"relaxation_and_ground_state": ["The learned potential PET-MAD, first guess at the structure, which DFT may not use (56 atoms): 40 s on 4 vCPUs (AMD EPYC).", "r²SCAN+rVV10 single point (56 atoms, 18 k-points, spin-polarised): 13 s on 16 vCPUs (AMD EPYC).", "r²SCAN+rVV10 relaxation, 3 runs (56 atoms): from 12 s (24 k-points, 2 steps) to 39 s (18 k-points, 15 steps) on 16 vCPUs (AMD EPYC), summing to 67 s.", "r²SCAN+rVV10 single point with band energies, 3 runs (56 atoms, 24 k-points): from 16 s (bands at 30 k-points) to 34 s (bands at 110 k-points) on 16 vCPUs (AMD EPYC), summing to 71 s.", "Together these used 43 vCPU-minutes."]}}